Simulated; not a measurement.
{"formula": "Cs2EuBr4", "space_group": "I4/mmm", "property": "magnetocrystalline anisotropy and orbital moments", "method": {"name": "r²SCAN with spin–orbit coupling, in the projected form, by second variation, and then self-consistently", "program": "dft", "known_error": "On insulators of Gd and Eu in our tests, the results that passed our checks missed the measured anisotropy by up to 0.4 meV for each such atom. r²SCAN has no unique form for spins that can tilt. On 60 random magnets with small cells, in the DFT code but with older PAW data and coarser k-meshes, the spin–orbit part in its multicollinear form, which we trust less, differed from the projected form's by a median of 21%, and had the other sign for 6."}, "notes": ["These values belong to the calculated collinear order, which may well not be the real one, and another order would have others.", "A half-filled f shell has next to no orbital moment, so its own anisotropy is small. In our tests on gadolinium and on compounds of it and of europium, the results that passed our checks missed the measured anisotropy by up to 0.4 meV for each such atom in insulators, in r²SCAN, and by up to 1.8 in metals, in PBEsol. Semilocal functionals put europium's filled f levels too high, so where they come near the Fermi level the miss can be larger. In our tests on its compounds they mostly came so near that no result passed them.", "The anisotropy is for 0 K, and includes the dipolar energy. We haven't tested the orbital moments against measurements.", "The remaining notes are on the crystal's structure and ground state.", "r²SCAN can make the volume of a compound of divalent Eu 5% too small.", "r²SCAN puts europium's filled 4f states too high, so the real gap may be much wider than r²SCAN's.", "r²SCAN+rVV10 can choose the wrong magnetic order, or give one to a crystal that really has none."], "caution": "Some of these results are doubtful; see the notes after them.", "structure": {"cell": {"a": 5.814, "c": 18.002}, "sites": [["Cs", "4e", 0, 0, 0.3604], ["Eu", "2a", 0, 0, 0], ["Br", "4c", 0, 0.5, 0], ["Br", "4e", 0, 0, 0.1652]], "relaxed_in": "r²SCAN+rVV10", "starting_structure": "a calculated one, made by putting other elements into a structure from the Materials Project or the Crystallography Open Database and relaxing it with the learned potential PET-OMat"}, "values": {"anisotropy_constant_MJ_per_m3": 0.13, "anisotropy_energy_meV_per_magnetic_atom": 0.24, "easy_axis": "c", "direction_is_clear_of_the_known_error": false, "spin_magnetisation_T": 0.27, "orbital_moments_μB": {"spins along c": {"Eu": -0.002}, "spins along a": {"Eu": 0.0}}}, "ground_state": {"method": "r²SCAN+rVV10", "program": "dft", "energy_above_hull_meV_per_atom": 41, "magnetic_order": "ferromagnetic", "kind_of_order_is_decided_in_this_method": false}, "notes_on_the_results": {"notes": ["Spin–orbit coupling is added to the collinear state by second variation, and then self-consistently. In r²SCAN the spin moments within atomic spheres are Eu 6.87 μB. Without spin–orbit coupling, and on a rough k-mesh, the gap is about 1.1 eV. With the coupling, the narrowest in the self-consistent runs is 0.81 eV.", "The easy axis comes out as c. Spins at right angles to it, along a, cost 0.238 meV per magnetic atom more, so K = 0.125 MJ/m³, to within about 0.002 from the k-points and their smearing. K is less than semilocal functionals can miss by for half-filled f shells, so which direction is easier isn't settled.", "In meV per magnetic atom, the energy along a less that along c is made of +0.264 from spin–orbit coupling in second variation, +0.010 from making it self-consistent and −0.036 from the dipolar fields between the atoms (without a sample's shape). Half the change in each element's spin–orbit energy is Cs −0.005, Eu +0.310, Br −0.022. That splits what two elements cause together equally between them, and would add up to the first part if second order were exact.", "Orbital moments are means over a site's atoms, projected on orthogonalised (Löwdin) atomic orbitals, in second variation, and positive where parallel to the atom's spin.", "The anisotropy field 2|K|/M would be 1.17 T and the hardness 1.48, but no field, magnetic hardness or energy product is given as a value, since K's sign isn't settled.", "The dipolar part is summed over the spin density of the run without spin–orbit coupling. It leaves out each atom's field on itself, taking an atom to be all the points that lie nearest to it.", "In its projected form, r²SCAN sees the spin density only along the direction that is being tested, so a tilt of the spins away from that direction has no exchange field.", "The finest k-mesh has 256 points, with a smearing of 0.05 eV. The directions are compared by their free energies at that smearing. The PAW data and the cutoff, of 363 eV, are the defaults of the DFT code.", "The remaining notes are on the crystal's structure and ground state.", "The magnetic order is undecided, since the lowest states are too close to rank with confidence."]}, "run_times": {"this_property": ["r²SCAN single point (7 atoms, 32 k-points, spin-polarised): 22 s on 8 vCPUs (Intel Xeon).", "NumPy and SciPy, dipolar sum over the spin density: 11 s on 8 vCPUs (Intel Xeon).", "r²SCAN single point with force-theorem magnetic anisotropy, continued from the converged state, 2 runs (7 atoms, 32 k-points, spin-polarised): 22 s and 34 s (256-point k-mesh for the non-self-consistent bands) on 8 vCPUs (Intel Xeon).", "r²SCAN+SOC single point, 2 runs (7 atoms, 256 k-points, non-collinear): 27 to 49 s each on 8 vCPUs (Intel Xeon).", "Together these used 22 vCPU-minutes."]}}